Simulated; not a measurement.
{"formula": "LiFeAlH6", "space_group": "P6_3", "property": "band gap", "method": {"name": "HSE06, without phonons or spin–orbit coupling, but for the values that name the coupling", "program": "dft", "known_error": "In our tests on eight compounds of Cr, Fe, Co or Ni without moments, HSE06's gap was always wider than the measured one, by 0.5 to 2.3 eV, about as much as it lay above plain r²SCAN's."}, "notes": ["If this gap lies between the filled and the empty d levels of Fe, HSE06 may overstate it, since in pyrite it sets such levels over 1 eV farther apart than GW does (Zhang and Jiang, 2021, Front. Chem. 9, 747972)."], "values": {"band_gap_eV": 3.5, "gap_type": "direct", "valence_top_at": "K", "conduction_bottom_at": "K", "least_direct_gap_eV": 3.5, "band_gap_with_spin_orbit_eV": 3.5}, "structure": {"cell": {"a": 4.234, "c": 9.007}, "sites": [["Li", "2b", "1/3", "2/3", 0], ["Fe", "2b", "1/3", "2/3", 0.2876], ["Al", "2a", 0, 0, 0.2789], ["H", "6c", 0.0274, 0.6406, 0.181], ["H", "6c", 0.0643, 0.3676, 0.399]], "relaxed_in": "r²SCAN", "starting_structure": "a calculated one from the Open Quantum Materials Database"}, "ground_state": {"method": "r²SCAN", "program": "dft", "energy_above_hull_meV_per_atom": 0, "band_gap_eV": 1.77, "magnetic_order": "none"}, "notes_on_the_results": {"notes": ["Spin–orbit coupling doesn't change the gap in r²SCAN on this structure, and so is taken not to change HSE06's."]}, "run_times": {"this_property": ["HSE06 single point with band energies (18 atoms, 81 k-points, bands at 4 k-points): 15 s on 16 vCPUs (AMD EPYC).", "r²SCAN+SOC single point with band energies (18 atoms, 81 k-points, with a search for the band edges over many further k-points): 12 s on 16 vCPUs (AMD EPYC).", "Together these used 7.2 vCPU-minutes.", "Of these, the runs added for a study of the band edges with spin–orbit coupling (methods run: r²SCAN+SOC) used 3.2 vCPU-minutes.", "A calculation may also rest on runs that weren't added for it."]}}